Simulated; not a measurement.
{"formula": "Fr2PbF8", "space_group": "C2/m", "property": "spin–orbit splittings at the band edges", "method": {"name": "r²SCAN with spin–orbit coupling", "program": "dft", "known_error": "In our tests on 11 semiconductors with no atom heavier than tellurium, r²SCAN's split-off energies were typically 5% under the measured ones (in Carrier and Wei, arXiv:cond-mat/0403409), while its gaps are usually too narrow, and its spin splittings have had only one test against measurement (Sakano et al., arXiv:1205.3005)."}, "notes": ["The bands, and so the gap, were made self-consistent with spin–orbit coupling, with no atom moved.", "The crystal has an inversion, which with time reversal keeps every level twofold, so no band's spins are split.", "Coordinates of k are in the reciprocal axes of the conventional cell.", "The remaining notes are on the crystal's structure and ground state.", "Nearly all the compounds of Fr from which the hull is built are copies of like elements' compounds, so a missing competing phase is likelier than usual.", "The gap of a halide in r²SCAN is typically 25 to 35% too narrow, by our tests.", "With spin–orbit coupling a gap in r²SCAN is usually too narrow, so it needn't be nearer the real one than the gap without."], "values": {"r²SCAN_gap_without_the_coupling_eV": 3.07, "r²SCAN_gap_with_the_coupling_eV": 2.95, "valence_top_at": "zone-boundary point k = (1, 0, −0.5)", "conduction_bottom_at": "zone-boundary point k = (1, 0, −0.5)", "valence_spin_splitting_meV": 0, "valence_spin_splitting_coefficient_α_eV_Å": 0, "conduction_spin_splitting_meV": 0, "conduction_spin_splitting_coefficient_α_eV_Å": 0}, "structure": {"cell": {"a": 13.338, "b": 7.744, "c": 7.398, "beta": 120.94}, "sites": [["Fr", "4i", 0.2137, 0, 0.7753], ["Pb", "2a", 0, 0, 0], ["F", "4i", 0.0444, 0, 0.3138], ["F", "4i", 0.4909, 0, 0.8983], ["F", "8j", 0.1275, 0.1837, 0.0587]], "relaxed_in": "r²SCAN", "starting_structure": "a guess, made by putting other elements into another crystal's structure, with its cell estimated from like compounds, by learned potentials and a fit to DFT's volumes"}, "ground_state": {"method": "r²SCAN", "program": "dft", "energy_above_hull_meV_per_atom": 61, "magnetic_order": "none"}, "notes_on_the_results": {"notes": ["Without the coupling, neither edge is a threefold level that lies clear of the other bands, so no split-off energy is given."]}, "run_times": {"this_property": ["r²SCAN+SOC single point with band energies (11 atoms, 3×3×3 k-mesh, with a search for the band edges over many further k-points): 20 min on 16 vCPUs (Intel Xeon)."]}}